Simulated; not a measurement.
{"formula": "Sc2TiZnC", "space_group": "P4/mmm", "property": "optical response and colour of a metal", "method": {"name": "r²SCAN", "program": "dft", "known_error": "In our tests on 21 metals, its reflectance near 633 nm missed the measured one by 4 percentage points in the median, but by 19 to 28 in copper, TiN and AuAl₂, and in an earlier test by 38 in VN."}, "notes": ["The spectrum is that of independent particles, without local fields or spin–orbit coupling. The free electrons' damping isn't calculated, but taken as 0.1 eV. The transitions between bands are smeared by 0.1 eV, and their lifetimes, which would smooth peaks and dips, are left out.", "A reflectance is a flat surface's at normal incidence, and the colour is that of its mirror reflection in daylight. They and ε are means over polarisations. The film is free-standing and has that mean ε, and the sunlight is AM1.5G. The sphere is far smaller than the wavelength, and a value for a range is a mean over photon energy. The dip is the lowest clear local minimum from 390 to 750 nm, and its place is only rough.", "These are the figures of the magnetic order that is given, and can change much with that order. The plasma energy and colour can be far off if the moments are false.", "The lowest plasmon is taken as the first energy at which ε₁ rises through zero with an ε₂ under 2, or under 5 if that zero is sharp. The strongest peak of energy loss can lie far higher. Over 8 eV ε₁ often grazes zero, so the plasmon can be many eV wide, and another zero could have counted. Its energy hasn't been tested against measurement."], "caution": "The crystal's structure or ground state is in some doubt; see the notes after the results.", "structure": {"cell": {"a": 4.474, "c": 4.185}, "sites": [["Sc", "2e", 0, 0.5, 0.5], ["Ti", "1a", 0, 0, 0], ["Zn", "1c", 0.5, 0.5, 0], ["C", "1b", 0, 0, 0.5]], "relaxed_in": "r²SCAN", "starting_structure": "a calculated one from the Alexandria database"}, "values": {"unscreened_plasma_energy_of_free_electrons_eV": 1.42, "least_unscreened_plasma_energy_over_polarisations_eV": 1.13, "polarisation_of_plasmon_and_onset": "along c", "lowest_plasmon_eV": 14.65, "interband_onset_eV": null, "reflectance_percent": {"450 nm": 50, "550 nm": 46, "633 nm": 45, "650 nm": 46}, "permittivity_at_633_nm": {"ε1": 6.5, "ε2": 16}, "dip_in_reflectance": {"wavelength_nm": 580, "reflectance_percent": 44}, "interband_ε2": {"0.5 eV": 36, "0.75 eV": 24, "1 eV": 19, "1.25 eV": 15, "1.5 eV": 18, "2 eV": 16, "3 eV": 14, "5 eV": 10}, "colour_CIELAB": {"L*": 74, "a*": 0, "b*": -4, "C*": 4}, "sunlight_absorbed_by_an_opaque_piece_percent": 52, "daylight_through_a_10_nm_film_percent": 26, "width_of_hyperbolic_range_eV": 0.0, "absorption_of_a_small_sphere_in_water_um2_per_um3": {"400 to 700 nm": 13, "700 to 1350 nm": 5.0}, "mean_interband_ε2_from_800_to_2500_nm": 21}, "ground_state": {"method": "r²SCAN", "program": "dft", "energy_above_hull_meV_per_atom": 81, "magnetic_order": "antiferromagnetic"}, "notes_on_the_results": {"notes": ["The free electrons' plasma energy is 1.42 eV (1.1 across c and 1.9 along c). The plasmon is given for light polarised along c, where the crystal conducts best. That polarisation's ε₁ first rises through zero at 0.91 eV, but with an ε₂ of 18 that is too damped to count as a plasmon. The lowest zero that is sharp, or has little loss, is the plasmon at 14.65 eV.", "Up to 8 eV, the mean ε₂ of the transitions between bands has local peaks of 21 at 1.6 eV and 11 at 4.8 eV. For light polarised along c, the ε₂ of the transitions between bands is already over 1 at 0.3 eV, the lowest energy that is looked at, so no onset is given. A clear window, in which it stays under 1 just above the plasmon, is looked for only where the plasmon lies under 5 eV.", "Between 0.5 and 5 eV, a small sphere of it in water absorbs with its most prominent peak at 3.49 eV, where its cross-section for each volume is 46 μm² per μm³ and ε is −1.9 + 6.9i for the polarisation that absorbs most. The sphere's plasmon needs ε₁ near −3.5 and a small ε₂.", "From 0.3 eV, the lowest energy that is looked at, to 0.90 eV, ε₁ is negative for one polarisation and positive for another, and that is the widest of several such stretches. But to count as hyperbolic it has to be larger in size than ε₂ in both, and no such range is 0.05 eV wide. Within that stretch it comes nearest at 0.64 eV, where ε is 17 + 27i across c and −9.5 + 33i along c.", "The remaining notes are on the crystal's structure and ground state.", "Only some starts reach its moments, and DFT often gives such a metal moments that the real one lacks, so this one's may not be real."]}, "run_times": {"this_property": ["r²SCAN single point with independent-particle optics (10 atoms, 512 k-points, 132 bands, k·p interpolation between the k-points, spin-polarised): 2.0 min on 4 vCPUs (AMD EPYC)."]}}